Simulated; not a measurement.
{"formula": "YCrTiO5", "space_group": "Pbam", "property": "a calculation that gave no result", "of": {"calculation": "magnetocrystalline anisotropy", "settings": {"functional": "r2SCAN", "self-consistent": false}}, "method": {"name": "magnetocrystalline anisotropy, for the crystal as relaxed in r²SCAN+U (U = 1 eV on Cr and 1.4 eV on Ti)", "program": "dft"}, "notes": ["The remaining notes are on the crystal's structure and ground state.", "In our tests on oxides, the gap in r²SCAN with a U missed measured ones by 0.5 eV on average, and was about as often too wide as too narrow.", "r²SCAN+U can choose the wrong magnetic order, or give one to a crystal that really has none."], "structure": {"cell": {"a": 7.393, "b": 8.529, "c": 5.763}, "sites": [["Y", "4g", 0.1398, 0.3298, 0], ["Cr", "4e", 0, 0, 0.2448], ["Ti", "4h", 0.1184, 0.647, 0.5], ["O", "4f", 0, 0.5, 0.2787], ["O", "4g", 0.1674, 0.0603, 0], ["O", "4h", 0.1563, 0.078, 0.5], ["O", "8i", 0.1105, 0.7894, 0.2468]], "relaxed_in": "r²SCAN+U (U = 1 eV on Cr and 1.4 eV on Ti)", "starting_structure": "a guess, made by putting other elements into another crystal's structure, and relaxing or resizing it with learned potentials"}, "ground_state": {"method": "r²SCAN+U", "program": "dft", "energy_above_hull_meV_per_atom": 0, "magnetic_order": "antiferromagnetic"}, "notes_on_the_results": {"notes": ["The anisotropy is not settled, since the spins' response to spin–orbit coupling comes out unstable. An unstable response may be the method's fault, or the calculated collinear order may be no minimum."]}, "run_times": {"this_calculation": ["r²SCAN single point with force-theorem magnetic anisotropy, stopped by an error, 3 runs (32 atoms, 36 k-points, spin-polarised): 99 s to 2.5 min each on 16 vCPUs (AMD EPYC), summing to 5.9 min."]}}